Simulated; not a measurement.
{"film": "amorphous In–Ga–Zn oxide (In:Ga:Zn = 2:3:1)", "defect": "one H in an oxygen vacancy", "method": "Plane-wave PAW DFT in VASP 6.6.1, with the potentials In_d, Ga_d_GW, Zn, O and H, at 450 eV, in a periodic amorphous cell of about 72 metal atoms, made self-consistent at the one k-point (¼, ¼, ¼). Each run begins with a rough one in PBEsol, which in a charged cell gives a BRMIX warning, as it starts from neutral atoms. Every run is a single point at a structure that r²SCAN relaxed in our DFT code, in a cell that a learned potential had quenched. A defect's structure is a minimum from a search about one site. It needn't be the lowest there, nor its charge the stable one. The cell has one defect for about 100 O, and a uniform background cancels any charge. Its O are matched to the perfect film's by the least movement, which also names any vacant site, and a distance from the defect is from the nearest of that site and its H. r²SCAN and LAK are meta-GGAs, and HSE06 is a screened hybrid. A quadrupole coupling, as NMR sees it, is C_Q = eQV_zz/h, where V_zz is the largest principal value in size of the electric field gradient at the nucleus, with the atoms at rest and no spin. η is that tensor's asymmetry, from 0 to 1, and near 1 the sign of C_Q means little. Q is 2.85783 for ²H, −25.58 for ¹⁷O, 772 for ¹¹⁵In, 107 for ⁷¹Ga and 122 for ⁶⁷Zn, in mb (Pyykkö, Mol. Phys. 116, 1328, 2018), the last good to 8%. The cores are frozen, so their polarisation is left out. The atoms described are any H, any hydroxyl's O, the nearest metal to any H on metal and, where electrons are trapped, the nearby metal or pair of metals whose spheres gain most s electrons in r²SCAN. Beside an H, those must also match the metals that hold the electrons in our DFT code. If that leaves no O or no metal, the most changed one is added, which is that within 4 Å whose 1s level the defect moves most, up or down. In, Ga and Zn count as bonded to O within 2.65, 2.35 and 2.5 Å, and to H within 2.45, 2.2 and 2.25, and H to O within 1.3.", "film's_making": "The film is modelled by 8 cubic, periodic and stoichiometric cells of 174 atoms, with no surface and no hydrogen of their own. A learned potential cooled each from a melt, at 10 K/ps from 1,900 to 700 K, at no pressure. r²SCAN relaxed the cells to zero pressure, though a cube keeps a shear stress of about 1 GPa, and aged them: it put a vacancy (neutral, and +2) or a proton at each O, or a hydride beside each metal atom, relaxed, undid that and relaxed again, and kept any form that was over 0.04 eV lower with no O–O or metal–metal bond. A wider search can still find lower ones. A sputtered or ALD film isn't made so, and its structure may differ.", "known_errors": "Against PySCF's r²SCAN with all electrons in 11 small molecules, the gradients at In, Ga and Zn were on average 10 to 12% too small with the usual potentials, and 2 to 4% with semicore ones, which free the next s and p shells. With either they were about 4% too small at O, and 3% too large at H. In four cells of amorphous InGaZnO₄, semicore potentials raised In's by 10%, Ga's by 9% and Zn's by 4%. No value here is corrected for that. In five defects' cells with the usual potentials, a cutoff of 600 eV or four k-points moved an element's in r²SCAN by under 1% on average. No larger cell was tried, and no second code has repeated a film.", "lab_check": "Against seven measured couplings of Zn, Ga and O in crystalline oxides and hydroxides, r²SCAN's median miss was 20%, which misses our bar of 15%, LAK's 20% and HSE06's 18%. r²SCAN's were 20 to 26% too small at three Ga, 43% at the one Zn, and up to 17% too large at three O. With semicore potentials, which we tried afterwards, its median miss was 18%. We found none at In or H, or in a film.", "series": "Quadrupole couplings: single H atoms in oxygen vacancies in amorphous In–Ga–Zn oxide (In:Ga:Zn = 2:3:1)", "cell": {"name": "cell 2, site 93", "atoms_with_no_defect": "In24 Ga36 Zn12 O102", "side_Å": 12.98, "film's_density_g/cm³": 5.81}, "charge": "−1", "hydrogen_is": "H on metal", "metals_about_the_vacant_site_in_the_perfect_film": "InGa2", "atoms_within_4_Å_of_the_defect_or_described_below,_by_their_numbers_in_this_cell,_xyz_in_Å": "the vacant site: -0.06 -0.38 -0.37; H 173: 0.00 0.00 0.00; Ga 47: -0.32 -0.57 1.56; In 9: -0.49 1.51 -1.10; Ga 49: -0.47 -1.68 -2.13; O 110: -2.05 -1.54 -1.05; O 90: -0.44 0.23 -2.79; O 86: -1.90 0.49 1.63; Ga 54: 2.08 -1.42 -1.45; O 93: 1.03 0.47 2.38; O 158: 1.03 -2.03 1.44; O 98: 2.77 -0.41 -0.03; O 164: -0.28 2.77 0.61; O 118: -2.58 1.49 -1.05; Ga 26: 2.53 -0.88 1.76; O 138: 1.68 2.21 -1.63; Zn 60: 1.15 2.33 1.90; O 130: -0.37 -3.51 -1.59; Ga 40: -3.32 -0.21 -1.24; Zn 61: 3.24 1.29 -0.51; Zn 66: -1.74 -3.48 -0.19; O 141: -1.08 -1.49 3.05; In 17: 1.49 0.96 -3.37; In 5: -2.21 2.53 1.67; O 171: 2.55 -3.13 -0.86; O 123: 3.02 2.31 1.15", "about_this_form": ["A wider search in r²SCAN has since found a lower form at this site and charge.", "In r²SCAN this form's highest filled level lies over the conduction edge or within 0.3 eV of it, so in a larger cell the band may take its electrons.", "Its H is bonded as at charge +1, and metals nearby trap the two further electrons. Except in Ga-rich films with no In, such forms nearly always lie over their site's form at +1 in HSE06, even with the Fermi level at the conduction edge."], "nuclei": [{"nucleus": "²H of atom 173", "is": "an H on metal", "neighbours_(and_how_many_O_each_metal_has)": "Ga at 1.69 Å (4 O), In at 1.93 Å (5 O); nearest O at 2.55 and 2.64 Å", "C_Q_MHz": {"r²SCAN": 0.07, "LAK": 0.072, "HSE06": 0.073}, "η": {"r²SCAN": 0.21, "LAK": 0.21, "HSE06": 0.19}}, {"nucleus": "¹⁷O of atom 171", "is": "the most changed O within 4 Å", "neighbours_(and_how_many_O_each_metal_has)": "Ga at 1.87 Å (3 O), Ga at 1.90 Å (5 O), Ga at 1.96 Å (5 O)", "from_the_defect_Å": 3.82, "in_the_perfect_film": "Ga at 1.89 Å (5 O), Ga at 1.92 Å (5 O), Ga at 1.95 Å (5 O)", "moved_from_there_Å": 0.23, "in_the_perfect_film_in_r²SCAN": {"C_Q_MHz": 4.77, "η": 0.34}, "C_Q_MHz": {"r²SCAN": 3.14, "LAK": 2.94, "HSE06": 3.25}, "η": {"r²SCAN": 0.71, "LAK": 0.75, "HSE06": 0.71}}, {"nucleus": "⁷¹Ga of atom 47", "is": "the nearest metal to an H on metal", "neighbours": "O at 1.89, 1.90, 1.90 and 2.00 Å; H at 1.69 Å; nearest metal Ga at 2.87 Å", "from_the_defect_Å": 1.69, "in_the_perfect_film": "O at 1.85, 1.90, 1.92, 1.96 and 2.02 Å; nearest metal Ga at 2.90 Å", "moved_from_there_Å": 0.12, "in_the_perfect_film_in_r²SCAN": {"C_Q_MHz": -17.5, "η": 0.9}, "C_Q_MHz": {"r²SCAN": 17.9, "LAK": 18.2, "HSE06": 18.5}, "η": {"r²SCAN": 0.32, "LAK": 0.32, "HSE06": 0.28}}, {"nucleus": "⁷¹Ga of atom 54", "is": "a metal with a share of the trapped electrons", "neighbours": "O at 1.87, 1.88 and 1.99 Å; nearest metal Ga at 2.65 Å", "from_the_defect_Å": 2.61, "in_the_perfect_film": "O at 1.87, 1.89, 1.94, 1.96 and 2.17 Å; nearest metal Zn at 3.04 Å", "moved_from_there_Å": 1.68, "s_electrons_gained_in_r²SCAN": 0.17, "in_the_perfect_film_in_r²SCAN": {"C_Q_MHz": 19.0, "η": 0.31}, "C_Q_MHz": {"r²SCAN": 22.0, "LAK": 22.8, "HSE06": 23.0}, "η": {"r²SCAN": 0.72, "LAK": 0.81, "HSE06": 0.78}}, {"nucleus": "⁷¹Ga of atom 49", "is": "a metal with a share of the trapped electrons", "neighbours": "O at 1.92, 1.92, 1.96 and 2.02 Å; nearest metal Ga at 2.65 Å", "from_the_defect_Å": 2.22, "in_the_perfect_film": "O at 1.84, 1.86, 1.90, 2.02 and 2.08 Å; nearest metal Zn at 2.83 Å", "moved_from_there_Å": 0.43, "s_electrons_gained_in_r²SCAN": 0.06, "in_the_perfect_film_in_r²SCAN": {"C_Q_MHz": -15.9, "η": 0.59}, "C_Q_MHz": {"r²SCAN": 16.2, "LAK": 17.2, "HSE06": 17.1}, "η": {"r²SCAN": 0.2, "LAK": 0.18, "HSE06": 0.22}}], "other_atoms_within_4_Å": {"columns": "the atom (and its neighbours), its distance from the defect in Å, C_Q in MHz in the perfect film in r²SCAN, the same here in r²SCAN, LAK and HSE06, and η here in r²SCAN", "rows": ["In 9 (5 O and 1 H, was 6 O) 1.93 127 173 171 183 0.77", "O 110 (Ga2Zn) 2.40 4.96 5.02 4.70 5.19 0.80", "O 90 (In3Ga) 2.52 -2.31 3.09 2.95 3.60 0.93", "O 86 (In2Ga) 2.55 4.98 5.00 4.65 5.23 0.41", "O 93 (Ga2Zn2) 2.64 -2.34 -1.99 -1.95 -2.03 0.35", "O 158 (Ga3) 2.69 5.16 5.20 5.00 5.37 0.61", "O 98 (Ga2Zn) 2.80 5.57 5.31 4.95 5.52 0.31", "O 164 (In3Zn) 2.85 1.44 -1.16 -1.12 -1.19 0.78", "O 118 (In2Ga) 3.16 4.89 4.70 4.34 4.94 0.42", "Ga 26 (5 O) 3.21 -20.0 -18.5 -18.6 -19.1 0.22", "O 138 (In2GaZn) 3.21 -2.93 -3.42 -3.28 -3.56 0.52", "Zn 60 (4 O) 3.22 15.4 16.8 17.3 17.1 0.28", "O 130 (Ga2Zn) 3.37 5.97 4.19 3.89 4.36 0.56", "Ga 40 (4 O) 3.37 10.7 -8.9 -9.0 -9.5 0.60", "Zn 61 (4 O) 3.52 -23.8 -33.0 -33.2 -34.7 0.62", "Zn 66 (4 O) 3.53 29.0 19.7 20.1 19.9 0.95", "O 141 (InGa2) 3.56 3.29 3.29 3.07 3.48 0.48", "In 17 (6 O) 3.63 121 -104 -104 -111 0.54", "In 5 (5 O) 3.75 226 233 232 245 0.44", "O 123 (InGaZn2) 3.98 2.88 3.00 -2.89 3.09 0.98"]}, "run_times": ["r²SCAN ground state, with core levels and field gradients, in VASP, 2 runs (174 atoms): 697 to 829 s each on 16 vCPUs (AMD EPYC).", "LAK ground state, with core levels and field gradients, in VASP (174 atoms): 969 s on 16 vCPUs (AMD EPYC).", "HSE06 ground state, with core levels and field gradients, in VASP (174 atoms): 4,557 s on 16 vCPUs (AMD EPYC)."]}